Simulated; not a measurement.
{"formula": "HgCdS2", "space_group": "P3m1", "property": "Bader charges", "method": {"name": "r²SCAN+rVV10, with Bader's analysis of the density", "program": "our DFT code", "known_error": "In our tests on over 100 crystals, our DFT code's and VASP's mean charges of an element differed by 0.01 e in the median, and by about 0.3 e at most, in perchlorates, where our DFT code's match a calculation with all the electrons."}, "notes": ["Sites are numbered by element in the order of the structure's list, and are given only where an element's atoms differ by 0.05 e or more.", "A Bader charge is not an oxidation state: in a salt it's usually smaller, and in an alloy it also counts how the atoms share the space.", "Our own script averages the atoms' charges, and gives any maximum of the density on a bond between two like atoms of a non-metal or metalloid to those atoms.", "The values leave out spin–orbit coupling.", "The remaining notes are on the crystal's structure and ground state.", "Without spin–orbit coupling, a narrow gap in r²SCAN+rVV10 of a compound of Sb, Te, Hg or Tl can be too wide as well as too narrow."], "values": {"mean_charges_e": {"Hg": 0.6, "Cd": 0.94, "S": -0.77}, "charges_of_unlike_sites_e": {"S1": -0.85, "S2": -0.69}, "mean_basin_volumes_Å3": {"Hg": 25.0, "Cd": 20.6, "S": 27.9}}, "structure": {"cell": {"a": 4.159, "c": 6.765}, "sites": [["Hg", "1a", 0, 0, 0], ["Cd", "1b", "1/3", "2/3", 0.497], ["S", "1a", 0, 0, 0.378], ["S", "1b", "1/3", "2/3", 0.8727]], "relaxed_in": "r²SCAN+rVV10", "starting_structure": "a calculated one, made by putting other elements into a structure from the Materials Project or the Crystallography Open Database and relaxing it with the learned potential PET-OMat"}, "ground_state": {"method": "r²SCAN+rVV10", "program": "our DFT code", "energy_above_hull_meV_per_atom": 25, "magnetic_order": "none"}, "run_times": {"this_property": ["Our DFT code, r²SCAN+rVV10 single point with Bader charges (4 atoms, 450 k-points): 11 s on 4 vCPUs (AMD EPYC)."]}}